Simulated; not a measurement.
{"formula": "BaLa2O4", "space_group": "C2/c", "property": "refractive index and optical absorption", "method": {"name": "r²SCAN by independent particles, moved to HSE06's gap, without excitons, local fields, phonons or spin–orbit coupling", "program": "dft", "known_error": "In our tests on 54 crystals with direct gaps over 1.2 eV, it missed the refractive index measured below the gap by 3% on average, while Abbe numbers were about a quarter too high, and absorption near the edge was often only half the measured."}, "notes": ["r²SCAN misplaces the f levels of La, so the transitions from or to them are unreliable.", "The remaining notes are on the crystal's structure and ground state.", "The gap in r²SCAN is typically 20 to 30% too narrow, by our tests."], "caution": "The crystal's structure or ground state is in some doubt; see the notes after the results.", "structure": {"cell": {"a": 11.019, "b": 6.497, "c": 23.344, "beta": 90.65}, "sites": [["Ba", "4e", 0, 0.3796, 0.25], ["Ba", "8f", 0.1639, 0.1056, 0.6481], ["La", "8f", 0.0051, 0.3893, 0.4262], ["La", "8f", 0.1642, 0.1065, 0.9494], ["La", "8f", 0.17, 0.1173, 0.805], ["O", "4a", 0, 0, 0], ["O", "4e", 0, 0.9821, 0.25], ["O", "8f", 0.0408, 0.3027, 0.877], ["O", "8f", 0.1417, 0.1691, 0.3786], ["O", "8f", 0.1442, 0.435, 0.997], ["O", "8f", 0.1696, 0.2888, 0.1252], ["O", "8f", 0.2024, 0.4256, 0.7549]], "relaxed_in": "r²SCAN", "starting_structure": "a calculated one from the Alexandria database"}, "values": {"refractive_index_at_long_wavelengths": 1.92, "electronic_permittivity": 3.7, "refractive_index_at_589_nm": 1.96, "refractive_index_at_589_nm_by_polarisation": {"at 14° from c": 1.95, "along b": 1.96, "at 14° from a": 1.97}, "birefringence_at_long_wavelengths": 0.024, "birefringence_at_589_nm": 0.025, "abbe_number": 35, "onset_of_direct_absorption_at_1_per_μm_eV": 5.42, "onset_above_band_gap_eV": 0.66, "onset_of_direct_absorption_at_10_per_μm_eV": 5.85, "direct_absorption_at_589_nm_per_μm": 0, "efficiency_of_an_ideal_solar_cell_0.5_μm_thick_by_direct_absorption_percent": 0.0}, "ground_state": {"method": "r²SCAN", "program": "dft", "energy_above_hull_meV_per_atom": 68, "magnetic_order": "none"}, "notes_on_the_results": {"notes": ["Every transition is moved up by 0.96 eV, which makes the least direct gap 4.79 eV, as in HSE06. The band gap in HSE06 is 4.75 eV, and without phonons nothing is absorbed between the two.", "The transition across r²SCAN's least direct gap, at Γ, is weak: its Kane energy 2|p|²/m is 0.02 eV, as a mean over polarisations. The first transition at that point whose mean Kane energy is 1 eV or more lies 0.72 eV higher.", "Direct absorption that is under 1 per μm, but can still matter in a thick piece, begins at the least direct gap of 4.79 eV.", "Some polarisation reaches 1 per μm at 5.30 eV, and at 5.51 eV all of them do, a spread of 0.21 eV. The first polarisation lies at 19° from c and the last at 21° from a, 88° apart.", "Up to 12 eV, the mean ε₂, smoothed by 0.1 eV, has a peak of 5.5 at 7.4 eV.", "The onsets share the error of HSE06's gap. In our tests on crystals other than halides to which it gave 4 to 6 eV, HSE06 missed 14 measured band gaps by 0.4 eV on average, nearly always too narrow, and 28 edges of absorption by as much, either way.", "The remaining notes are on the crystal's structure and ground state.", "The crystal lies 68 meV per atom above another structure of this formula, one from the Materials Project in space group Pnma."]}, "run_times": {"this_property": ["HSE06 single point with band energies (42 atoms, 9 k-points, bands at 5 k-points): 61 s on 32 vCPUs (Intel Xeon).", "r²SCAN single point with independent-particle optics (42 atoms, 24 k-points, 12-point k-mesh for the optics, 502 bands, k·p interpolation between the k-points): 2.7 min on 16 vCPUs (Intel Xeon).", "r²SCAN single point with independent-particle optics (42 atoms, 24 k-points, 1 k-point for the optics, 259 empty bands): 52 s on 16 vCPUs (Intel Xeon).", "Together these used 90 vCPU-minutes."]}}